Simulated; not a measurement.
{"formula": "RuSe2", "space_group": "Pa-3", "property": "surface energy and band edges", "of": {"face": "(1 0 0)", "termination": "Se, with Ru at 0.71 Å beneath it as cut"}, "method": {"name": "r²SCAN on a slab, with HSE06 for the band edges that are marked so", "program": "dft", "known_error": "In our tests on ten faces, ionisation energies were on average 0.4 eV off in HSE06 and 0.8 in r²SCAN, and up to 1.1 and 1.7 too low (MgO), and seven faces' affinities 0.3 and 0.4 eV off on average, and up to 0.9 and 1.2; the surface energy is untested."}, "notes": ["The band edges are the crystal's own, and leave out the face's states in the gap.", "The cut breaks 11.2 Ru–Se (2.49 Å) bonds per nm², for the two new faces together.", "The slab is bare and stoichiometric. A learned potential (PET-OMat) chose its cut and starting positions, from which r²SCAN relaxed it, with its middle held. A reconstruction may have been missed."], "values": {"surface_energy_J_per_m2": 1.06, "ionisation_energy_eV": 5.36, "electron_affinity_eV": 4.85, "ionisation_energy_hse06_eV": 5.84, "electron_affinity_hse06_eV": 4.58, "gap_at_face_eV": 0.3, "filled_surface_states_above_valence_top_eV": 0.2, "tensile_surface_stress_averaged_over_directions_N_per_m": 0.1, "outer_atoms_move_out_from_slab_middle_A": {"Se": -0.03}}, "structure": {"cell": {"a": 5.971}, "sites": [["Ru", "4a", 0, 0, 0], ["Se", "8c", 0.3803, 0.3803, 0.3803]], "relaxed_in": "r²SCAN", "starting_structure": "a measured one from the Crystallography Open Database", "slab": {"atoms": 36, "thickness_A": 17.9, "surface_cell": {"a": 5.97, "b": 5.97, "gamma": 90.0}}}, "ground_state": {"method": "r²SCAN", "program": "dft", "energy_above_hull_meV_per_atom": 0, "magnetic_order": "none"}, "notes_on_the_results": {"notes": ["The band edges in HSE06 rest on its gap for the crystal, of 1.26 eV. In our tests on eight semiconductors of Ru or Ir, HSE06's gaps were 0.3 eV wider than measured on average, and r²SCAN's were the nearer in six.", "The remaining notes are on the crystal's structure and ground state.", "At its size, the gap in r²SCAN is typically 20 to 40% too narrow, by our tests, and can be under half the real one."]}, "run_times": {"this_property": ["The learned potential PET-OMat, first guess at the structure, which DFT may not use (12 atoms): 10 s on 4 vCPUs (AMD EPYC).", "The learned potential PET-OMat, screening and relaxations of candidate slabs, 3 runs (at most 128 atoms): from 61 s (1 face) to 2.1 min (8 faces) on 16 vCPUs, summing to 4.3 min.", "r²SCAN relaxation in a fixed cell (24 atoms, 16 k-points, cell with vacuum, 5 steps): 77 s on 4 vCPUs (Intel Xeon Platinum 8488C).", "r²SCAN relaxation in a fixed cell (36 atoms, 16 k-points, cell with vacuum, 4 steps): 93 s on 16 vCPUs (Intel Xeon).", "r²SCAN single point, 3 runs: from 10 s (12 atoms, 150 k-points) to 72 s (24 atoms, 25 k-points, cell with vacuum) on 4 vCPUs (Intel Xeon 6975P-C), summing to 98 s.", "r²SCAN single point (36 atoms, 25 k-points, cell with vacuum): 35 s on 16 vCPUs (Intel Xeon).", "r²SCAN single point with band energies (36 atoms, 25 k-points, bands at 28 k-points, cell with vacuum): 5 s on one H100 GPU.", "r²SCAN single point with band energies (12 atoms, 5×5×5 k-mesh, bands at 1 k-point): 10 s on 4 vCPUs (Intel Xeon 6975P-C).", "HSE06 single point (12 atoms, 5×5×5 k-mesh): 20 s on 16 vCPUs (AMD EPYC).", "r²SCAN single point, 4 runs: from 14 s (24 atoms, 9 k-points, cell with vacuum) to 73 s (12 atoms, 931 k-points) on 4 vCPUs (AMD EPYC), summing to 2.4 min.", "r²SCAN single point, 4 runs (cell with vacuum): from 26 s (36 atoms, 49 k-points) to 64 s (60 atoms, 20 k-points) on 16 vCPUs (AMD EPYC), summing to 2.8 min.", "HSE06 single point, 3 runs (cell with vacuum): from 51 s (24 atoms, 9 k-points) to 2.5 min (36 atoms, 6 k-points) on 16 vCPUs, summing to 5.4 min.", "r²SCAN relaxation in a fixed cell, 5 runs (cell with vacuum): from 24 s (36 atoms, 9 k-points, 9 steps) to 98 s (60 atoms, 25 k-points, 11 steps) on 16 vCPUs (AMD EPYC), summing to 4.4 min.", "r²SCAN single point with band energies, 2 runs (60 atoms, cell with vacuum): 67 s (49 k-points, bands at 8 k-points) and 3.1 min (20 k-points, bands at 22 k-points) on 16 vCPUs (AMD EPYC).", "Together these used 6.7 vCPU-hours and 5 s of an H100.", "These runs were for 3 cuts of its faces together."]}}